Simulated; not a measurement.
{"formula": "Mn3Ni12Ag", "space_group": "P4/mmm", "property": "relaxed structure and formation energy", "method": {"name": "r²SCAN", "program": "dft", "known_error": "On magnetic metals in our tests, it missed measured formation enthalpies by 0.08 eV per atom and volumes by 2% on average. Its competing phases and elements may have used any of our builds. Put on one zero, their energies agreed within 0.13 meV per atom in nine of ten, but about one magnetic run in fifty ended in another state."}, "notes": ["A learned potential took the relaxation's first steps, and DFT finished it. No distortion of lower symmetry was looked for, except any that an order of spins or orbitals brings, so the crystal may be unstable against one.", "The hull is built from a list of measured and predicted phases of these elements, in the same method. Most of those were relaxed by a learned potential and then loosely by DFT, which in a few left the potential's cell as it was.", "In our tests the cohesive energies of 22 transition metals missed by 0.4 eV per atom on average, and a compound carries its elements' errors in proportion.", "The states at the Fermi level are averaged over about 0.1 eV.", "A label such as Mn1 counts that element's sites, in the structure's order.", "The formation energy is relative to antiferromagnetic δ-Mn (lower in r²SCAN than its usual form), ferromagnetic fcc Ni and fcc Ag.", "Our list of phases has no other structure of this formula, so none was compared.", "r²SCAN can give a metal moments that are too large, or that the real one lacks, and can choose the wrong order."], "values": {"formation_energy_eV_per_atom": -0.08, "energy_above_hull_meV_per_atom": 72, "cohesive_energy_eV_per_atom": 4.35, "band_gap_eV": 0.0, "states_at_fermi_level_per_eV_per_atom": 0.6, "unenhanced_sommerfeld_coefficient_mJ_per_K2_per_mol_of_atoms": 1.42, "density_g_per_cm3": 8.89, "volume_Å3_per_atom": 11.41, "magnetic_order": "ferromagnetic", "kind_of_order_is_decided_in_this_method": true, "net_moment_μB_per_formula_unit": 18.66, "dimensions_of_bonding": 3, "is_polar": false, "nearest_neighbours_Å": {"Mn–Ni": 2.5, "Ni–Ni": 2.5, "Ni–Ag": 2.53}, "neighbours": {"Mn1 and Mn2": "12 Ni at 2.50 to 2.53 Å [cuboctahedron]", "Ni1, Ni3 and Ni4": "8 Ni at 2.50 to 2.53 Å and 4 Mn at 2.50 to 2.53 Å [cuboctahedron]", "Ni2": "4 Ag at 2.53 Å and 8 Ni at 2.60 Å [cuboctahedron]", "Ni5": "8 Ni (2 at 2.50, 4 at 2.53 and 2 at 2.60 Å), 2 Mn at 2.51 Å and 2 Ag at 2.60 Å [cuboctahedron]", "Ag": "12 Ni (4 at 2.53 and 8 at 2.60 Å) [cuboctahedron]"}, "shortest_distances_of_other_pairs_Å": {"Mn–Mn": 3.52, "Ag–Ag": 3.57, "Mn–Ag": 3.64}, "lowest_mixture_of_other_formulas": [{"formula": "MnNi3", "space_group": "Pm-3m", "share_of_atoms": 0.75, "formation_energy_eV_per_atom": -0.203, "structure_is_from": "the Materials Project"}, {"formula": "Ni", "share_of_atoms": 0.188}, {"formula": "Ag", "share_of_atoms": 0.062}], "energy_above_that_mixture_meV_per_atom": 72}, "structure": {"cell": {"a": 3.571, "c": 14.316}, "sites": [["Mn", "1a", 0, 0, 0], ["Mn", "2g", 0, 0, 0.2455], ["Ni", "1c", 0.5, 0.5, 0], ["Ni", "1d", 0.5, 0.5, 0.5], ["Ni", "2h", 0.5, 0.5, 0.2464], ["Ni", "4i", 0, 0.5, 0.1229], ["Ni", "4i", 0, 0.5, 0.3684], ["Ag", "1b", 0, 0, 0.5]], "relaxed_in": "r²SCAN", "before_relaxation": {"source": "a guess, made by putting other elements into a known structure and scaling its cell", "space_group": "P4/mmm", "cell": {"a": 3.578, "c": 14.41}, "sites": [["Mn", "1a", 0, 0, 0], ["Mn", "2g", 0, 0, 0.2509], ["Ni", "1c", 0.5, 0.5, 0], ["Ni", "1d", 0.5, 0.5, 0.5], ["Ni", "2h", 0.5, 0.5, 0.2507], ["Ni", "4i", 0, 0.5, 0.1253], ["Ni", "4i", 0, 0.5, 0.3756], ["Ag", "1b", 0, 0, 0.5]]}}, "run_times": {"relaxation_and_ground_state": ["The learned potential PET-OMat, first guess at the structure, which DFT may not use (16 atoms): 6 s on 4 vCPUs (AMD EPYC).", "r²SCAN single point, 4 runs (16 atoms, spin-polarised): from 24 s (50 k-points) to 67 s (256 k-points, light settings) on 4 vCPUs (Intel Xeon), summing to 3.2 min.", "r²SCAN single point, 11 runs (spin-polarised): from 13 s (32 atoms, 128 k-points, light settings) to 3.5 min (64 atoms, 64 k-points, light settings) on 16 vCPUs, summing to 12 min.", "r²SCAN relaxation (16 atoms, 256 k-points, spin-polarised, 5 steps): 29 s on 16 vCPUs (Intel Xeon).", "r²SCAN single point, 4 runs (32 atoms, 128 k-points, spin-polarised, light settings): 35 s to 11 min each on 16 vCPUs, summing to 13 min.", "r²SCAN single point with band energies (16 atoms, 1,352 k-points, bands at 141 k-points, spin-polarised): 81 s on 16 vCPUs (Intel Xeon).", "Together these used 7.5 vCPU-hours."]}}